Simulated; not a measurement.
{"formula": "C6H4Cl8N2P4", "space_group": "P2_1/c", "property": "band gap", "method": {"name": "HSE06, without phonons or spin–orbit coupling, but for the values that name the coupling", "program": "dft", "known_error": "In our tests on crystals of molecules or rare-gas atoms, HSE06's gap was 2 to 4.6 eV narrower than our G₀W₀'s and 3.8 narrower than one measured band gap, though 0.3 above one edge of absorption."}, "notes": ["HSE06's band edges were sought on its k-mesh, at points where the ground state's bands lie at or near their edges, and where its own levels pointed to a narrower gap. So a place that symmetry doesn't fix is usually taken from those bands, and is only rough.", "Coordinates of k are in the reciprocal axes of the conventional cell."], "values": {"band_gap_eV": 4.27, "gap_type": "indirect", "valence_top_at": "zone-boundary point k = (0.5, 0, 0)", "conduction_bottom_at": "near k = (0.04, 0, 0.26)", "least_direct_gap_eV": 4.33, "least_direct_gap_at": "near k = (0.07, 0, 0.24)", "band_gap_with_spin_orbit_eV": 4.27}, "structure": {"cell": {"a": 6.302, "b": 20.183, "c": 7.541, "beta": 113.81}, "sites": [["C", "4e", 0.0417, 0.0617, 0.0871], ["C", "4e", 0.185, 0.5386, 0.5031], ["C", "4e", 0.2269, 0.0233, 0.0905], ["H", "4e", 0.3273, 0.5693, 0.5061], ["H", "4e", 0.4024, 0.0418, 0.1623], ["P", "4e", 0.1135, 0.1988, 0.0764], ["P", "4e", 0.1292, 0.1403, 0.414], ["N", "4e", 0.0853, 0.1255, 0.1786], ["Cl", "4e", 0.1547, 0.5956, 0.0669], ["Cl", "4e", 0.1841, 0.6993, 0.6785], ["Cl", "4e", 0.3517, 0.1733, 0.9621], ["Cl", "4e", 0.375, 0.0697, 0.5576]], "relaxed_in": "r²SCAN+rVV10", "starting_structure": "a measured one from the Crystallography Open Database"}, "ground_state": {"method": "r²SCAN+rVV10", "program": "dft", "energy_above_hull_meV_per_atom": 158, "band_gap_eV": 3.48, "magnetic_order": "none"}, "notes_on_the_results": {"notes": ["Spin–orbit coupling doesn't change the gap in r²SCAN on this structure, and so is taken not to change HSE06's."]}, "run_times": {"this_property": ["HSE06 single point with band energies (48 atoms, 9 k-points, bands at 9 k-points): 38 s on 32 vCPUs (Intel Xeon).", "r²SCAN single point, 2 runs (48 atoms): 12 s (12 k-points) and 40 s (60 k-points) on 16 vCPUs (Intel Xeon).", "r²SCAN single point with band energies, 3 runs (48 atoms, 12 k-points): from 13 s (bands at 11 k-points) to 69 s (bands at 66 k-points) on 16 vCPUs, summing to 2.1 min.", "r²SCAN+SOC single point with band energies (48 atoms, 12 k-points, with a search for the band edges over many further k-points): 53 s on 16 vCPUs (Intel Xeon).", "Together these used 82 vCPU-minutes.", "Of these, the runs added for a study of the band edges with spin–orbit coupling (methods run: r²SCAN, r²SCAN+SOC) used 62 vCPU-minutes.", "A calculation may also rest on runs that weren't added for it."]}}